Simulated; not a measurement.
{"formula": "NbV4Sn", "space_group": "F-43m", "property": "relaxed structure and formation energy", "method": {"name": "r²SCAN", "program": "dft", "known_error": "On magnetic metals in our tests, it missed measured formation enthalpies by 0.08 eV per atom and volumes by 2% on average. Its competing phases and elements may have used any of our builds. Put on one zero, their energies agreed within 0.13 meV per atom in nine of ten, but about one magnetic run in fifty ended in another state."}, "notes": ["A learned potential took the relaxation's first steps, and DFT finished it. No distortion of lower symmetry was looked for, except any that an order of spins or orbitals brings, so the crystal may be unstable against one.", "The values with spin–orbit coupling rest on a further run, with no atom moved and the spins started along c. All the others leave it out.", "The hull is built from a list of measured and predicted phases of these elements, in the same method. Most of those were relaxed by a learned potential and then loosely by DFT, which in a few left the potential's cell as it was.", "In our tests the cohesive energies of 22 transition metals missed by 0.4 eV per atom on average, and a compound carries its elements' errors in proportion.", "The states at the Fermi level are averaged over about 0.1 eV.", "The formation energy is relative to bcc Nb, bcc V and grey Sn.", "Our list of phases has no other structure of this formula, so none was compared.", "r²SCAN puts grey tin, the reference for Sn, about 0.1 eV per atom too far below white tin, the metal (against the real difference in Mehl et al., arXiv:2010.07168). So a metal's formation energy can be about 0.1 eV too high for each Sn atom, as our fit to measured intermetallics also finds, with a wide scatter. That changes its energy above the hull only where elemental Sn is a competing phase."], "caution": "Some of these results are doubtful; see the notes after them.", "structure": {"cell": {"a": 7.156}, "sites": [["Nb", "4a", 0, 0, 0], ["V", "16e", 0.6274, 0.6274, 0.6274], ["Sn", "4c", 0.25, 0.25, 0.25]], "relaxed_in": "r²SCAN", "before_relaxation": {"source": "a calculated one from the Alexandria database", "space_group": "F-43m", "cell": {"a": 7.188}, "sites": [["Nb", "4a", 0, 0, 0], ["V", "16e", 0.6271, 0.6271, 0.6271], ["Sn", "4c", 0.25, 0.25, 0.25]]}}, "values": {"formation_energy_eV_per_atom": -0.022, "energy_above_hull_meV_per_atom": 103, "cohesive_energy_eV_per_atom": 4.75, "band_gap_eV": 0.0, "states_at_fermi_level_per_eV_per_atom": 1.43, "unenhanced_sommerfeld_coefficient_mJ_per_K2_per_mol_of_atoms": 3.36, "density_g_per_cm3": 7.53, "volume_Å3_per_atom": 15.27, "magnetic_order": "ferromagnetic", "kind_of_order_is_decided_in_this_method": false, "net_moment_μB_per_formula_unit": 1.09, "formation_energy_with_spin_orbit_eV_per_atom": -0.021, "band_gap_with_spin_orbit_eV": 0.0, "states_at_fermi_level_with_spin_orbit_per_eV_per_atom": 1.43, "dimensions_of_bonding": 3, "is_polar": false, "nearest_neighbours_Å": {"V–V": 2.48, "Nb–V": 2.96, "V–Sn": 2.97}, "neighbours": {"Nb": "12 V at 2.96 Å and 4 Sn at 3.10 Å", "V": "6 V (3 at 2.48 and 3 at 2.58 Å), 3 Nb at 2.96 Å and 3 Sn at 2.97 Å [icosahedron]", "Sn": "12 V at 2.97 Å and 4 Nb at 3.10 Å"}, "lowest_mixture_of_other_formulas": [{"formula": "V3Sn", "space_group": "Pm-3n", "share_of_atoms": 0.593, "formation_energy_eV_per_atom": -0.147, "structure_is_from": "the Materials Project"}, {"formula": "NbV2", "space_group": "P6_3/mmc", "share_of_atoms": 0.333, "formation_energy_eV_per_atom": -0.063, "structure_is_by_analogy": true}, {"formula": "Nb3Sn", "space_group": "Pm-3n", "share_of_atoms": 0.074, "formation_energy_eV_per_atom": -0.226, "structure_is_from": "the Materials Project"}], "energy_above_that_mixture_meV_per_atom": 103}, "notes_on_the_results": {"notes": ["The magnetic order is undecided, since the lowest states are too close to rank with confidence. DFT often gives a metal weak moments that the real one lacks, so this one's may not be real."]}, "run_times": {"relaxation_and_ground_state": ["The learned potential PET-OMat, first guess at the structure, which DFT may not use (6 atoms): 11 s on 4 vCPUs (AMD EPYC).", "r²SCAN single point, 12 runs: from 5 s (6 atoms, 8×8×8 k-mesh, light settings) to 1.9 min (12 atoms, 256 k-points, spin-polarised, light settings) on 4 vCPUs, summing to 7.5 min.", "r²SCAN single point (12 atoms, 256 k-points, spin-polarised, light settings): 23 s on 16 vCPUs (AMD EPYC).", "r²SCAN relaxation, 2 runs (6 atoms, 432 k-points, 4 steps): 9 s and 15 s (spin-polarised) on 4 vCPUs (AMD EPYC).", "r²SCAN relaxation (6 atoms, 432 k-points, spin-polarised, 5 steps): 10 s on 16 vCPUs (AMD EPYC).", "r²SCAN single point with band energies (6 atoms, 1,024 k-points, bands at 96 k-points, spin-polarised): 26 s on 4 vCPUs (AMD EPYC).", "r²SCAN single point with density of states (6 atoms, 6×6×6 k-mesh, 12×12×12 k-mesh for the density of states, spin-polarised): 15 s on 4 vCPUs (AMD EPYC).", "r²SCAN+SOC single point with density of states (6 atoms, 6×6×6 k-mesh, 12×12×12 k-mesh for the density of states): 25 s on 16 vCPUs (AMD EPYC).", "Together these used 51 vCPU-minutes."]}}